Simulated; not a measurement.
{"formula": "CaIr2", "space_group": "P6_3/mmc", "property": "plasma frequency and Fermi velocity", "method": {"name": "r²SCAN", "program": "The DFT code and BoltzTraP2 26.3.1", "known_error": "In our tests on 28 metals, its plasma frequencies missed the measured ones by 13% in the median and were mostly too high, most of all in the magnets Fe and FeSn, at 1.7 and 2.6 times the measured."}, "notes": ["BoltzTraP2 interpolated the bands from 512 irreducible k-points. The sums over the Fermi surface are at 300 K, without spin–orbit coupling. The plasma frequency is Drude's, unscreened. All electrons are taken to have one mean free path λ, which isn't calculated. Correlations that make electrons heavier are left out."], "caution": "The crystal's structure or ground state is in some doubt; see the notes after the results.", "values": {"plasma_frequency_eV": 4.32, "rms_fermi_velocity_1e5_m_per_s": 4.32, "resistivity_times_mean_free_path_1e-16_ohm_m2": 12.1, "lowest_plasma_frequency_eV": 4.23, "highest_plasma_frequency_eV": 4.48, "resistivity_times_mean_free_path_along_best_axis_1e-16_ohm_m2": 11.5, "resistivity_times_mean_free_path_along_worst_axis_1e-16_ohm_m2": 12.4}, "structure": {"cell": {"a": 5.304, "c": 8.713}, "sites": [["Ca", "4f", "1/3", "2/3", 0.0687], ["Ir", "2a", 0, 0, 0], ["Ir", "6h", 0.8298, 0.6596, 0.25]], "relaxed_in": "r²SCAN", "starting_structure": "a calculated one from the Open Quantum Materials Database"}, "ground_state": {"method": "r²SCAN", "program": "dft", "energy_above_hull_meV_per_atom": 0, "magnetic_order": "none"}, "notes_on_the_results": {"notes": ["The plasma frequency is 4.23 eV in the ab plane and 4.48 along c, with a root mean square of 4.32. On their own k-mesh, these sums have 0.67 states per eV and atom at the Fermi level.", "The resistivity times λ is 12.4 × 10⁻¹⁶ Ω m² in the ab plane and 11.5 along c, with a harmonic mean of 12.1.", "The remaining notes are on the crystal's structure and ground state.", "Learned potentials relaxed some other structures of this formula and put them higher, and DFT didn't calculate them, so one may still be lower."]}, "run_times": {"this_property": ["r²SCAN single point with band energies (12 atoms, 320 k-points, bands at 48 k-points): 22 s on 4 vCPUs (Intel Xeon).", "r²SCAN single point with band energies, 6 runs (12 atoms, 320 k-points): from 8 s (bands at 198 k-points) to 49 s (bands at 320 k-points) on 16 vCPUs, summing to 2.2 min.", "BoltzTraP2, band interpolation and Boltzmann transport, 4 runs (12 atoms, 12 bands): from 4 s (48 irreducible k-points) to 8 s (512 irreducible k-points) on 4 vCPUs (Intel Xeon), summing to 22 s.", "Together these used 38 vCPU-minutes."]}}